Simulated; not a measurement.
{"formula": "Mg4Ta2O9", "space_group": "P-3c1", "property": "the optical frequencies, with the atoms that move in each", "method": {"name": "lattice dynamics at Γ, starting from the crystal as relaxed in HSE06+D3", "program": "our DFT code", "run_in": "HSE06+D3", "as_run": ["Our DFT code calculated the vibrations at Γ by perturbation theory in HSE06+D3, for the relaxed crystal."], "in_general": "The harmonic frequencies at the zone centre of the primitive cell are calculated in the ground state's own method and magnetic order, for a metal or an insulator. They leave out the longitudinal shift, anharmonicity and the rest of the zone, so they can't show that a crystal is stable. Against 15 or more crystals' measurements, r²SCAN's and HSE06's highest frequency was typically 2 or 3% off, more if soft. Our DFT code gives the force constants, or VASP the forces on displaced atoms, from which our own scripts take them. The scripts impose the crystal's symmetry and the acoustic sum rule, and find the modes."}, "notes": ["Our DFT code calculated the vibrations at Γ by perturbation theory in HSE06+D3, for the relaxed crystal."], "values": {"lowest_optical_vibration_at_Γ_in_cm⁻¹": 80, "highest_vibration_at_Γ_without_the_longitudinal_shift_in_cm⁻¹": 847}, "structure": {"cell": {"a": 5.111, "c": 13.891}, "sites": [["Mg", "4d", "1/3", "2/3", 0.0161], ["Mg", "4d", "1/3", "2/3", 0.3096], ["Ta", "4c", 0, 0, 0.1424], ["O", "6f", 0.2889, 0, 0.25], ["O", "12g", 0.0281, 0.3479, 0.9154]], "relaxed_in": "HSE06+D3", "starting_structure": "a measured one from the Crystallography Open Database"}, "notes_on_the_results": {"notes": ["Optical vibrations at Γ in cm⁻¹, each with the element that has the largest share of its kinetic energy: 80 (×2, 71% Ta), 85 (×2, 67% Ta), 122 (×2, 89% Ta), 123 (85% Ta), 197 (63% Ta), 199 (57% Mg), 207 (59% Ta), 219 (59% Mg), 228 (×2, 54% O), 229 (88% Mg), 246 (×2, 46% Mg), 259 (59% Mg), 263 (×2, 90% O), 273 (×2, 85% O), 285 (83% Mg), 300 (75% O), 311 (×2, 60% O), 315 (×2, 57% Mg), 319 (×2, 49% O), 331 (×2, 52% Mg), 335 (84% Mg), 339 (×2, 59% O), 346 (68% Mg), 349 (×2, 55% O), 367 (71% Mg), 376 (×2, 84% Mg), 376 (×2, 79% Mg), 380 (85% O), 392 (84% O), 397 (×2, 67% Mg), 400 (×2, 80% O), 407 (97% O), 411 (79% O), 417 (×2, 57% O), 430 (82% O), 433 (×2, 78% O), 435 (×2, 68% O), 449 (×2, 80% O), 458 (97% O), 477 (94% O), 491 (96% O), 501 (×2, 95% O), 503 (×2, 95% O), 531 (68% O), 602 (×2, 95% O), 603 (×2, 96% O), 636 (80% O), 644 (×2, 94% O), 647 (×2, 93% O), 658 (97% O), 664 (94% O), 696 (×2, 95% O), 698 (×2, 95% O), 726 (86% O), 793 (99% O), 840 (93% O), 842 (96% O), 847 (97% O). In a polar crystal these are the transverse frequencies.", "Each element's frequency in cm⁻¹, if one of its atoms moved in every primitive cell, all in step, with the other atoms held, as a root mean square over sites and directions: Mg 348, Ta 239 and O 513. The root mean square of all the frequencies at Γ, with the three acoustic ones as zero, is 445 cm⁻¹."]}, "run_times": {"this_calculation": ["Our DFT code, HSE06+D3 DFPT Γ-point phonons with their ground state (30 atoms, 36 k-points): 21 min on 32 vCPUs (AMD EPYC)."]}}